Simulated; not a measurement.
{"formula": "Rb2CuCl2F4", "space_group": "I4/mmm", "property": "band gap", "method": {"name": "HSE06, without phonons or spin–orbit coupling", "program": "dft", "known_error": "In our tests on 44 magnetic insulators of 3d metals, HSE06 missed the measured gap, mostly an edge of absorption, by 0.7 eV on average, and was usually too wide."}, "notes": ["Whether the gap is direct is judged in the zone of the magnetic cell, which is twice as large as the crystal's primitive cell and folds its bands.", "Excitations within a partly filled d shell can absorb light far below this gap.", "The remaining notes are on the crystal's structure and ground state.", "r²SCAN can choose the wrong magnetic order, or give one to a crystal that really has none."], "structure": {"cell": {"a": 6.751, "c": 7.328}, "sites": [["Rb", "4d", 0, 0.5, 0.25], ["Cu", "2a", 0, 0, 0], ["Cl", "4e", 0, 0, 0.3578], ["F", "8h", 0.1947, 0.1947, 0]], "relaxed_in": "r²SCAN", "starting_structure": "a calculated one from the Alexandria database"}, "values": {"band_gap_eV": 2.65, "gap_type": "direct", "least_direct_gap_eV": 2.65, "sizes_of_the_largest_moments_within_atomic_spheres_μB": {"Cu": 0.78}}, "ground_state": {"method": "r²SCAN", "program": "dft", "energy_above_hull_meV_per_atom": 71, "band_gap_eV": 1.06, "magnetic_order": "antiferromagnetic"}, "run_times": {"this_property": ["HSE06 single point with band energies (18 atoms, 30 k-points, bands at 4 k-points, spin-polarised): 44 s on 16 vCPUs (Intel Xeon)."]}}